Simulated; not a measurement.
{"formula": "Sc2Ti2BiSb", "space_group": "I4mm", "property": "plasma frequency and Fermi velocity", "method": {"name": "r²SCAN", "program": "The DFT code and BoltzTraP2 26.3.1", "known_error": "In our tests on 28 metals, its plasma frequencies missed the measured ones by 13% in the median and were mostly too high, most of all in the magnets Fe and FeSn, at 1.7 and 2.6 times the measured."}, "notes": ["BoltzTraP2 interpolated the bands from 369 irreducible k-points. The sums over the Fermi surface are at 300 K, without spin–orbit coupling, averaged over magnetic domains. The plasma frequency is Drude's, unscreened. All electrons are taken to have one mean free path λ, which isn't calculated. Correlations that make electrons heavier are left out.", "These are the figures of the magnetic order that is given, and can change much with that order.", "The remaining notes are on the crystal's structure and ground state.", "r²SCAN can give a metal moments that are too large, or that the real one lacks, and can choose the wrong order."], "caution": "The crystal's structure or ground state is in some doubt; see the notes after the results.", "values": {"plasma_frequency_eV": 2.21, "rms_fermi_velocity_1e5_m_per_s": 2.57, "resistivity_times_mean_free_path_1e-16_ohm_m2": 27.4, "lowest_plasma_frequency_eV": 1.77, "highest_plasma_frequency_eV": 2.4, "resistivity_times_mean_free_path_along_best_axis_1e-16_ohm_m2": 23.3, "resistivity_times_mean_free_path_along_worst_axis_1e-16_ohm_m2": 42.6}, "structure": {"cell": {"a": 4.141, "c": 15.357}, "sites": [["Sc", "2a", 0, 0, 0], ["Sc", "2a", 0, 0, 0.3383], ["Ti", "4b", 0, 0.5, 0.1645], ["Bi", "2a", 0, 0, 0.8041], ["Sb", "2a", 0, 0, 0.5312]], "relaxed_in": "r²SCAN", "starting_structure": "a calculated one from the Open Quantum Materials Database"}, "ground_state": {"method": "r²SCAN", "program": "dft", "energy_above_hull_meV_per_atom": 47, "magnetic_order": "antiferromagnetic"}, "notes_on_the_results": {"notes": ["The plasma frequency is 2.40 eV in the ab plane and 1.77 along c, with a root mean square of 2.21. On their own k-mesh, these sums have 0.62 states per eV and atom at the Fermi level.", "The resistivity times λ is 23.3 × 10⁻¹⁶ Ω m² in the ab plane and 42.6 along c, with a harmonic mean of 27.4.", "The remaining notes are on the crystal's structure and ground state.", "In its magnetic order, a distortion strains the crystal by up to 0.3%, which is averaged out in the structure that is given."]}, "run_times": {"this_property": ["r²SCAN single point with band energies, 5 runs (12 atoms, 420 k-points, spin-polarised): from 52 s (bands at 60 k-points) to 1.8 min (bands at 320 k-points) on 16 vCPUs (AMD EPYC), summing to 7.1 min.", "BoltzTraP2, band interpolation and Boltzmann transport, 3 runs (12 atoms, 14 bands): from 4 s (60 irreducible k-points) to 5 s (369 irreducible k-points) on 4 vCPUs (AMD EPYC), summing to 13 s.", "Together these used 1.9 vCPU-hours."]}}